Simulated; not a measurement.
{"formula": "NdOBr", "space_group": "P4/nmm", "property": "effective masses", "method": {"name": "r²SCAN without spin–orbit coupling or phonons, as the bare bands' conductivity masses, averaged over each edge's carriers at 300 K", "program": "Our DFT code and BoltzTraP2 26.3.1", "known_error": "We have no test with 4f electrons in the core, and in our tests against HSE06 with spin–orbit coupling, r²SCAN's mean masses were 8% off for the electrons of 12 semiconductors and 13% off for the holes of nine, which were mostly too light."}, "notes": ["A carrier's mass is the harmonic mean over directions.", "The distance to the next band is the least at one k-point, among the states within 0.1 eV of the edge.", "Real 4f levels, which are left out, can lie within the gap, and then take the place of a band edge.", "The remaining notes are on the crystal's structure and ground state.", "Nd is calculated as trivalent, with its 4f electrons held in the core, so their moment and levels are left out. Its PAW file is pslibrary's, regenerated with an added f projector that was set by agreement with VASP.", "The gap in r²SCAN is usually too narrow, but the 4f levels that are left out, above all Pr's and Tb's, can really lie inside a wide gap, and make the real one narrower still."], "caution": "The crystal's structure or ground state is in some doubt; see the notes after the results.", "values": {"electron_mass_mₑ": 0.96, "electron_masses_by_direction_mₑ": {"in the ab plane": 0.96, "along c": 0.96}, "electron_density_of_states_mass_mₑ": 1.3, "effective_density_of_conduction_states_at_300_K_per_cm3": 3.8e+19, "conduction_bottom_at": "Γ", "distance_to_the_next_conduction_band_eV": 0.0, "hole_mass_mₑ": 2.0, "hole_masses_by_direction_mₑ": {"in the ab plane": 2.1, "along c": 1.7}, "hole_density_of_states_mass_mₑ": 2.5, "effective_density_of_valence_states_at_300_K_per_cm3": 1e+20, "valence_top_at": "Γ", "distance_to_the_next_valence_band_eV": 0.02}, "structure": {"origin_choice": 2, "cell": {"a": 4.013, "c": 8.189}, "sites": [["Nd", "2c", 0.25, 0.25, 0.1462], ["O", "2a", 0.75, 0.25, 0], ["Br", "2c", 0.25, 0.25, 0.6584]], "relaxed_in": "r²SCAN", "starting_structure": "a measured one from the Crystallography Open Database"}, "ground_state": {"method": "r²SCAN", "program": "our DFT code", "energy_above_hull_meV_per_atom": 0, "magnetic_order_without_4f_moments": "none"}, "notes_on_the_results": {"notes": ["The remaining notes are on the crystal's structure and ground state.", "Its volume ends 7% larger and its cell's c ends 7% longer than in the measured structure from which it began, which is beyond the usual error."]}, "run_times": {"this_property": ["Our DFT code, r²SCAN single point with band energies, 4 runs (6 atoms, 64 k-points): from 7 s (bands at 50 k-points) to 18 s (bands at 255 k-points) on 4 vCPUs, summing to 49 s.", "Our DFT code, r²SCAN single point with band energies, 2 runs (6 atoms, 64 k-points, bands at 320 k-points): 6 to 8 s each on 16 vCPUs (AMD EPYC).", "BoltzTraP2, band interpolation and Boltzmann transport (6 atoms, 6 bands, 599 irreducible k-points): 24 s on 4 vCPUs (AMD EPYC).", "Together these used 8.6 vCPU-minutes."]}}